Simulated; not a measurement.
{"formula": "V3F10", "space_group": "Pmma", "property": "relaxed structure and formation energy", "method": {"name": "r²SCAN+U (U = 1 eV on V)", "program": "dft", "known_error": "On oxides and halides with a U in our tests, it missed measured formation enthalpies by 0.03 eV per atom and volumes by 1% on average. Its competing phases and elements may have used any of our builds. Put on one zero, their energies agreed within 0.13 meV per atom in nine of ten, but about one magnetic run in fifty ended in another state."}, "notes": ["The hull is built from a list of measured and predicted phases of these elements, in the same method. Most of those were relaxed by a learned potential and then loosely by DFT, which in a few left the potential's cell as it was.", "The energies of the metals with a U, and of O₂, F₂ and Cl₂, each have a shift that is fitted to measured formation enthalpies.", "In our tests on fluorides of Cr and Co, the method favoured the metal's higher valence by about 0.2 eV per metal atom, which bears on the energy above the hull.", "The states at the Fermi level are averaged over about 0.1 eV.", "A label such as V1 counts that element's sites, in the structure's order.", "The formation energy is relative to V's fitted energy and F₂'s fitted energy.", "r²SCAN+U can choose the wrong magnetic order, or give one to a crystal that really has none."], "caution": "Some of these results are doubtful; see the notes after them.", "values": {"formation_energy_eV_per_atom": -3.058, "energy_above_hull_meV_per_atom": 55, "band_gap_eV": 0.0, "states_at_fermi_level_per_eV_per_atom": 0.26, "unenhanced_sommerfeld_coefficient_mJ_per_K2_per_mol_of_atoms": 0.61, "density_g_per_cm3": 3.4, "volume_Å3_per_atom": 12.9, "magnetic_order": "ferromagnetic", "kind_of_order_is_decided_in_this_method": true, "net_moment_μB_per_formula_unit": 5.0, "dimensions_of_bonding": 3, "is_polar": false, "nearest_neighbours_Å": {"V–F": 1.88}, "neighbours": {"V1": "6 F (4 at 1.88 and 2 at 1.94 Å) [VF₆ octahedron]", "V2": "7 F at 1.93 to 2.03 Å [VF₇ pentagonal bipyramid]", "F1": "2 V at 1.94 Å (180° apart)", "F2, F4 and F5": "2 V at 1.88 to 2.03 Å (143 to 151° apart)", "F3": "2 V at 1.95 Å (111° apart)"}, "shortest_distances_of_other_pairs_Å": {"V–V": 3.21}, "lowest_mixture_of_other_formulas": [{"formula": "VF3", "space_group": "R-3c", "share_of_atoms": 0.615, "formation_energy_eV_per_atom": -3.192}, {"formula": "VF4", "space_group": "P2_1/c", "share_of_atoms": 0.385, "formation_energy_eV_per_atom": -2.985}], "energy_above_that_mixture_meV_per_atom": 55}, "structure": {"cell": {"a": 7.481, "b": 7.089, "c": 6.323}, "sites": [["V", "2a", 0, 0, 0], ["V", "4h", 0, 0.2736, 0.5], ["F", "2c", 0, 0, 0.5], ["F", "2e", 0.25, 0, 0.0799], ["F", "4j", 0.0507, 0.5, 0.6655], ["F", "4k", 0.25, 0.271, 0.4225], ["F", "8l", 0.0508, 0.1904, 0.8016]], "relaxed_in": "r²SCAN+U (U = 1 eV on V)", "before_relaxation": {"source": "a calculated one from the Materials Project", "space_group": "Pmma", "cell": {"a": 7.68, "b": 7.195, "c": 6.453}, "sites": [["V", "2a", 0, 0, 0], ["V", "4h", 0, 0.2722, 0.5], ["F", "2c", 0, 0, 0.5], ["F", "2e", 0.25, 0, 0.0378], ["F", "4j", 0.0459, 0.5, 0.6642], ["F", "4k", 0.25, 0.2658, 0.4489], ["F", "8l", 0.0248, 0.1956, 0.7984]]}}, "notes_on_the_results": {"notes": ["DFT reaches this structure both by itself and after a learned potential has taken the relaxation's first steps. No distortion of lower symmetry was looked for, except any that an order of spins or orbitals brings, so the crystal may be unstable against one.", "Through its 6 F, V1 shares corners with 6 V (V–F–V 143 to 150°). Through its 7 F, V2 shares an edge with 1 V, and corners with 5 V.", "No other structure of this formula was found to lie lower.", "Occupations of the d shells' natural orbitals, out of 1 for each spin, with U = 1 eV on V: V1, majority 0.98, 0.67, 0.25, 0.21, 0.16 and minority 0.22, 0.19, 0.12, 0.09, 0.08; V2, majority 0.98, 0.77, 0.21, 0.20, 0.18 and minority 0.18, 0.16, 0.14, 0.09, 0.07.", "The electrons with a U may settle in several states, and this is the lowest that a search found in this cell.", "Its Fermi level lies about 0.4 eV below a gap of about 0.6 eV, with 2 holes between them for every 26 atoms.", "The crystal comes out as a metal with its U, which suits insulators: a U favours moments, and an order of charges or orbitals that would open a gap can be missed."]}, "run_times": {"relaxation_and_ground_state": ["The learned potential PET-OMat, first guess at the structure, which DFT may not use (26 atoms): 10 s on 4 vCPUs (AMD EPYC).", "r²SCAN+U single point, 7 runs (26 atoms): from 22 s (96 k-points, light settings) to 80 s (36 k-points, spin-polarised) on 4 vCPUs (Intel Xeon), summing to 5.3 min.", "r²SCAN+U single point, 42 runs (spin-polarised): from 13 s (26 atoms, 96 k-points, light settings) to 3.2 min (52 atoms, 128 k-points) on 16 vCPUs, summing to 33 min.", "r²SCAN+U search for the lowest filling of the orbitals, 3 runs (26 atoms, 8 k-points, spin-polarised, light settings): 43 s to 11 min each on 4 vCPUs (Intel Xeon), summing to 22 min.", "r²SCAN+U relaxation, 4 runs (spin-polarised): from 41 s (26 atoms, 48 k-points, 6 steps) to 3.0 min (52 atoms, 60 k-points, 7 steps) on 16 vCPUs, summing to 5.6 min.", "r²SCAN+U single point with band energies, 2 runs (26 atoms, 256 k-points, spin-polarised): 48 s (bands at 148 k-points) and 82 s (bands at 8 k-points) on 16 vCPUs.", "Together these used 13 vCPU-hours."]}}